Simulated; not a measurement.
{"material": "amorphous Hf₈₄Si₁₀La₆ oxide", "family": "optical oxide films and glasses", "design": {"base": "Hf", "second": "Si", "second_percent": 10, "third": "La", "third_percent": 6, "fourth": null, "fourth_percent": 0}, "nominal_atomic_percent": {"Hf": 28.28, "La": 2.02, "O": 66.33, "Si": 3.37}, "method": "One cell of this glass, which learned potentials quenched from the melt and DFT then relaxed. One cell's values scatter about the glass's. Springs kept the hot anions from pairing. So fast a quench leaves more disorder than a real glass has, and the composition may really crystallise or unmix. VASP then calculated the cells in r²SCAN+rVV10 at one k-point, without spin. A cell counts as relaxed if no force is over 0.15 eV/Å. A learned potential proposes how the ions follow a strain or a field, and directions in which it slides are pinned. That can leave one cell's modulus a fifth too high. The moduli are Voigt's averages, an upper bound. Neighbours are counted within 1.32 times the cation's usual distance to its three nearest anions, and their means are over the cations. The mean bond length averages each kind of bond's median. The formation energy is from the elements' crystals and molecules, whose runs had their own cutoff and k-meshes, with no correction. The electrons' responses are plain r²SCAN's. The spectrum is of independent electrons on a finer mesh, with the empty bands raised by HSE06's shift. Tauc's line is fitted where α is 30,000 to 200,000 per cm, and no gap is given where it ends well below the cells' lowest transitions. The index is at 633 nm, from ε∞ in a finite field, with that spectrum's dispersion.", "check_against_measurements": {"summary": "Against measurements on dense films and bulk glasses of oxides and oxynitrides, this method's mean error, and its root-mean-square error in a change, were: density 1% low and 5% (45 cases); Young's modulus 18% low and 21% (29 cases); index 1% high and 3% (34 cases); dielectric constant κ 3% low and 37% (76 cases); Tauc gap 13% low and 23% (31 cases, and 1 with no value). Over amorphous materials of all sorts, they were 1% high and 2% for 50 bond lengths, and 1% high and 13% for 53 coordination numbers. No formation energy or thermal conductivity was compared.", "properties": {"density": {"bar": "met", "least_change_taken_as_resolved": "12%"}, "Young's modulus": {"bar": "missed, with an error in a change of 21% (23% among films), against a bar of 11% and 64% for predicting no change", "least_change_taken_as_resolved": "26%"}, "refractive index": {"bar": "missed, with an error in a change of 4.1% among films, against a bar of 3.5% and 19% for predicting no change", "least_change_taken_as_resolved": "7%"}, "dielectric constant κ": {"bar": "missed, with an error in a change of 37% (45% among films), against a bar of 15% and 90% for predicting no change", "least_change_taken_as_resolved": "57%"}, "Tauc gap": {"bar": "missed, with an error in a change of 23%, against a bar of 9% and 39% for predicting no change", "least_change_taken_as_resolved": "26%"}, "mean bond length": {"bar": "missed, with an error in a change of 2.7% among films, against a bar of 2% and 22% for predicting no change", "least_change_taken_as_resolved": "4%"}, "mean coordination number": {"bar": "missed, with an error in a change of 13% (15% among films), against a bar of 10% and 69% for predicting no change", "least_change_taken_as_resolved": "17%"}}}, "atoms_in_the_cell": {"Hf": 28, "La": 2, "O": 65, "Si": 3}, "density_g_per_cm3": 8.07, "youngs_modulus_gpa": 113.544, "mean_coordination": 5.879, "mean_bond_length_angstrom": 2.087, "formation_energy_ev_per_atom": -3.633, "static_dielectric_constant": 14.161, "refractive_index": 1.977, "tauc_gap_ev": 5.614, "bulk_modulus_gpa": 109.809, "shear_modulus_gpa": 42.761, "electronic_dielectric_constant": 3.804, "hse06_gap_between_levels_at_gamma_ev": 5.316, "failures": [], "structure_from_the_learned_potential": {"cubic_cell_side_angstrom": 10.969, "positions_angstrom": {"Hf": [[8.239, 1.227, 3.187], [8.327, 3.046, 6.09], [4.185, 6.031, 6.948], [5.402, 1.445, 6.947], [1.776, 8.744, 2.423], [4.688, 9.157, 4.813], [6.471, 4.659, 3.735], [0.948, 9.56, 9.472], [3.466, 2.158, 2.17], [2.935, 4.657, 9.516], [1.413, 1.957, 8.673], [7.542, 8.31, 2.903], [5.543, 10.837, 1.683], [2.595, 1.0, 5.711], [10.394, 6.61, 3.355], [6.987, 7.4, 9.03], [3.835, 0.623, 9.805], [8.593, 9.238, 10.963], [0.586, 4.552, 6.537], [0.242, 0.83, 0.706], [3.493, 3.955, 4.604], [6.037, 3.568, 9.349], [9.542, 3.345, 9.129], [10.393, 6.926, 8.8], [7.598, 6.893, 5.871], [5.512, 6.001, 0.706], [10.422, 0.558, 6.503], [8.635, 5.874, 0.653]], "La": [[1.439, 8.276, 6.031], [0.138, 3.205, 3.12]], "O": [[5.676, 9.249, 3.03], [2.941, 9.091, 3.939], [2.495, 5.1, 5.916], [7.846, 3.068, 9.977], [10.853, 2.207, 10.081], [8.558, 7.15, 7.65], [5.032, 5.089, 5.187], [3.078, 9.357, 9.266], [6.661, 1.391, 2.113], [9.821, 5.17, 9.997], [7.781, 4.983, 5.4], [3.969, 6.188, 1.948], [6.736, 8.953, 5.687], [9.742, 1.588, 1.952], [2.332, 2.234, 4.114], [9.296, 7.624, 1.807], [4.943, 7.452, 10.168], [7.032, 0.685, 5.962], [0.502, 7.785, 10.221], [10.897, 5.032, 4.622], [1.163, 4.032, 8.505], [6.92, 5.59, 10.025], [7.288, 9.31, 9.505], [9.617, 4.241, 7.194], [6.546, 6.785, 3.881], [4.155, 2.533, 5.889], [1.829, 0.391, 10.327], [4.597, 4.411, 8.169], [6.69, 3.036, 7.249], [8.896, 7.519, 4.424], [8.115, 10.301, 3.984], [4.398, 10.842, 5.801], [3.007, 2.594, 9.693], [0.117, 8.712, 7.898], [0.759, 10.28, 1.866], [6.973, 7.434, 1.068], [1.547, 2.111, 1.549], [9.849, 5.048, 2.051], [2.316, 4.403, 2.859], [4.06, 0.463, 2.936], [3.168, 0.904, 7.772], [2.891, 6.329, 8.411], [5.486, 1.547, 8.969], [0.469, 0.221, 8.184], [4.808, 3.495, 3.087], [4.911, 10.036, 10.812], [9.274, 1.858, 7.587], [9.663, 1.789, 4.904], [1.304, 6.702, 2.209], [10.203, 10.319, 10.535], [1.114, 10.675, 5.565], [8.809, 7.399, 10.16], [1.093, 2.285, 6.561], [4.752, 4.349, 10.755], [3.019, 8.545, 0.824], [2.149, 5.132, 0.292], [6.991, 4.972, 1.758], [0.36, 6.375, 7.101], [3.854, 7.835, 6.046], [0.474, 8.183, 3.978], [7.549, 2.926, 4.1], [6.051, 6.809, 7.322], [7.612, 10.011, 1.501], [9.112, 10.05, 6.394], [4.439, 1.416, 0.6]], "Si": [[3.954, 8.713, 10.5], [2.451, 5.627, 1.775], [7.752, 10.231, 5.591]]}}, "structure_relaxed_by_dft": {"cubic_cell_side_angstrom": 10.961, "positions_angstrom": {"Hf": [[8.241, 1.22, 3.194], [8.308, 3.035, 6.082], [4.188, 6.006, 6.946], [5.378, 1.445, 6.941], [1.765, 8.752, 2.437], [4.696, 9.128, 4.821], [6.464, 4.655, 3.733], [0.942, 9.555, 9.483], [3.463, 2.185, 2.146], [2.933, 4.642, 9.507], [1.429, 1.947, 8.656], [7.529, 8.308, 2.9], [5.528, 10.835, 1.698], [2.614, 0.992, 5.666], [10.377, 6.613, 3.341], [6.986, 7.386, 9.024], [3.836, 0.609, 9.8], [8.582, 9.219, 0.007], [0.583, 4.535, 6.524], [0.229, 0.841, 0.695], [3.488, 3.966, 4.589], [6.031, 3.539, 9.349], [9.539, 3.335, 9.11], [10.384, 6.926, 8.791], [7.584, 6.884, 5.871], [5.512, 5.995, 0.699], [10.429, 0.559, 6.495], [8.633, 5.861, 0.639]], "La": [[1.451, 8.249, 6.029], [0.136, 3.207, 3.107]], "O": [[5.663, 9.243, 3.033], [2.942, 9.101, 3.945], [2.493, 5.101, 5.912], [7.849, 3.066, 9.978], [10.842, 2.193, 10.056], [8.555, 7.129, 7.642], [5.037, 5.076, 5.197], [3.082, 9.358, 9.256], [6.644, 1.391, 2.149], [9.817, 5.163, 9.98], [7.772, 4.974, 5.404], [3.973, 6.211, 1.942], [6.724, 8.954, 5.699], [9.73, 1.594, 1.941], [2.318, 2.259, 4.099], [9.291, 7.624, 1.798], [4.94, 7.44, 10.168], [7.031, 0.707, 5.946], [0.486, 7.784, 10.24], [10.894, 5.036, 4.613], [1.162, 4.016, 8.492], [6.917, 5.578, 10.02], [7.276, 9.293, 9.508], [9.608, 4.232, 7.178], [6.515, 6.795, 3.899], [4.149, 2.53, 5.863], [1.827, 0.398, 10.315], [4.591, 4.387, 8.167], [6.679, 3.034, 7.257], [8.876, 7.509, 4.412], [8.108, 10.281, 3.983], [4.404, 10.827, 5.791], [3.015, 2.583, 9.693], [0.115, 8.692, 7.907], [0.755, 10.286, 1.864], [6.982, 7.436, 1.05], [1.543, 2.117, 1.532], [9.848, 5.044, 2.047], [2.336, 4.401, 2.831], [4.035, 0.489, 2.941], [3.189, 0.917, 7.751], [2.887, 6.321, 8.406], [5.482, 1.537, 8.968], [0.482, 0.211, 8.179], [4.816, 3.515, 3.075], [4.901, 10.018, 10.825], [9.275, 1.855, 7.578], [9.661, 1.777, 4.891], [1.301, 6.703, 2.22], [10.193, 10.308, 10.535], [1.128, 10.654, 5.58], [8.801, 7.387, 10.149], [1.098, 2.272, 6.544], [4.747, 4.343, 10.753], [2.991, 8.539, 0.82], [2.148, 5.154, 0.278], [6.995, 4.988, 1.765], [0.358, 6.354, 7.1], [3.847, 7.805, 6.042], [0.466, 8.185, 3.977], [7.554, 2.93, 4.092], [6.044, 6.804, 7.316], [7.595, 10.009, 1.508], [9.103, 10.052, 6.402], [4.444, 1.413, 0.597]], "Si": [[3.945, 8.701, 10.497], [2.453, 5.644, 1.764], [7.745, 10.231, 5.592]]}}, "run_times": ["melt and quench on the learned potential PET-MAD-S 1.6 (with VASP's single points, to correct its pressure), 6 runs (98 to 101 atoms): 5,110 to 6,016 s each on 4 vCPUs (AMD EPYC).", "r²SCAN+rVV10 relaxation in VASP, 6 runs (98 to 101 atoms): 539 to 3,450 s each on 16 vCPUs (AMD EPYC, Intel Xeon).", "r²SCAN response to a field in VASP, 4 runs (98 to 101 atoms): 2,064 to 3,236 s each on 16 vCPUs (AMD EPYC).", "r²SCAN+rVV10 force constants in VASP, 4 runs (98 to 101 atoms): 621 to 911 s each on 16 vCPUs (AMD EPYC, Intel Xeon).", "r²SCAN+rVV10 elastic constants in VASP, 6 runs (98 to 101 atoms): 1,105 to 1,904 s each on 16 vCPUs (AMD EPYC).", "HSE06 levels in VASP, 4 runs (98 to 101 atoms): 326 to 428 s each on 16 vCPUs (AMD EPYC).", "r²SCAN optical spectrum in VASP, 4 runs (98 to 101 atoms): 695 to 950 s each on 16 vCPUs (AMD EPYC, Intel Xeon)."]}